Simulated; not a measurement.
{"formula": "Bi(HSeO3)(SeO3)", "space_group": "Cc", "property": "orbital make-up of the electronic states", "method": {"name": "r²SCAN+rVV10, with Löwdin's projections of the states", "program": "our DFT code", "known_error": "In our tests on 61 crystals, our DFT code and VASP agreed within 0.05 eV on a centre and 1 point on a share nine times in ten, but another choice of orbitals often changes a share by 10 to 60% of itself, and typically moves a centre by 0.1 eV, or by 0.3 for an early metal's d and 0.7 for a metal's p."}, "notes": ["Our DFT code projects the states on free atoms' orbitals, made orthogonal by Löwdin's method, and our own script averages over energy, so counts and shares are approximate.", "A shell's centre is the mean energy of the middle 80% of its filled states, over all its element's atoms, and its marks are the means around their 10% and 90% points. Its count includes its share of the bonds, so a formally empty shell has one too.", "Energies are from the valence-band top, and states are counted down to −12 eV, or −17 for Bi 6s. A shell may have gaps between its marks, so its centre is a mean and needn't be a level. Weight in a distant band can pull a mark far out, and the centre too.", "The shares of the highest filled and the lowest empty state are means over any states that are degenerate with them. Those within 0.3 eV can differ, since a flatter band nearby can outweigh that state.", "The rest of the states lies in shells that aren't named, such as most elements' outer s, or in no orbital, as between the atoms.", "These states are calculated without spin–orbit coupling, which would split Bi 6p and Se 4p.", "The remaining notes are on the crystal's structure and ground state.", "Without spin–orbit coupling, a wide gap in r²SCAN+rVV10 of an oxide of Bi is typically within about 10% of the measured edge of absorption.", "With spin–orbit coupling a gap in r²SCAN+rVV10 is usually too narrow, so it needn't be nearer the real one than the gap without."], "caution": "Some of these results are doubtful; see the notes after them.", "structure": {"cell": {"a": 5.585, "b": 6.73, "c": 15.044, "beta": 90.17}, "sites": [["Bi", "4a", 0, 0.2058, 0], ["H", "4a", -0.0855, -0.1336, 0.7089], ["Se", "4a", 0.4789, 0.1176, 0.1334], ["Se", "4a", 0.4879, 0.2472, 0.8471], ["O", "4a", 0.2166, 0.153, 0.4047], ["O", "4a", 0.2423, 0.2562, 0.6289], ["O", "4a", 0.2517, 0.3504, 0.9012], ["O", "4a", 0.2737, 0.2976, 0.1124], ["O", "4a", 0.4689, 0.0258, 0.0249], ["O", "4a", 0.5017, 0.4244, 0.7607]], "relaxed_in": "r²SCAN+rVV10", "starting_structure": "a calculated one from the Materials Project"}, "values": {"filled_shells": {"Bi 6s": {"electrons_per_atom": 1.8, "centre_eV": -7.77, "lower_mark_eV": -11.1, "upper_mark_eV": -0.9}, "Bi 6p": {"electrons_per_atom": 1.3, "centre_eV": -3.63, "lower_mark_eV": -6.7, "upper_mark_eV": -1.1}, "H 1s": {"electrons_per_atom": 0.4, "centre_eV": -6.67, "lower_mark_eV": -10.2, "upper_mark_eV": -3.5}, "Se 4p": {"electrons_per_atom": 2.1, "centre_eV": -4.62, "lower_mark_eV": -7.1, "upper_mark_eV": -1.1}, "O 2p": {"electrons_per_atom": 4.9, "centre_eV": -2.61, "lower_mark_eV": -6.7, "upper_mark_eV": -0.5}}, "shares_within_0.3_eV_of_the_valence_band_top_percent": {"O 2p": 78, "Se 4p": 8, "Bi 6s": 4, "Bi 6p": 2, "the rest": 9}, "shares_within_0.3_eV_of_the_conduction_band_bottom_percent": {"Se 4p": 40, "Bi 6p": 28, "O 2p": 14, "the rest": 17}, "shares_of_the_highest_filled_state_percent": {"O 2p": 78, "Se 4p": 7, "Bi 6s": 5, "Bi 6p": 1, "the rest": 9}, "shares_of_the_lowest_empty_state_percent": {"Se 4p": 44, "Bi 6p": 23, "O 2p": 15, "the rest": 18}}, "ground_state": {"method": "r²SCAN+rVV10", "program": "our DFT code", "energy_above_hull_meV_per_atom": 7, "magnetic_order": "none"}, "notes_on_the_results": {"notes": ["What a shell has below the lowest energy that is counted, as in the 2s bands of N, O and F, is left out, so its count can be short. That limit may run through a band here, so the marks and centres of H 1s may depend on it."]}, "run_times": {"this_property": ["Our DFT code, r²SCAN+rVV10 single point with density of states (20 atoms, 108 k-points, 676-point k-mesh for the density of states): 67 s on 16 vCPUs (AMD EPYC)."]}}